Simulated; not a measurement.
{"formula": "Cs2KMnF6", "space_group": "I4/mmm", "property": "magnetocrystalline anisotropy and orbital moments", "method": {"name": "r²SCAN with spin–orbit coupling, in the projected form, by second variation", "program": "dft", "known_error": "Our tests hardly cover such a crystal, and so don't give its error. r²SCAN has no unique form for spins that can tilt. On 60 random magnets with small cells, in the DFT code but with older PAW data and coarser k-meshes, the spin–orbit part in its multicollinear form, which we trust less, differed from the projected form's by a median of 21%, and had the other sign for 6. In the projected form, second variation came within 10% of self-consistent runs for 56 of the 58 of those that had both."}, "notes": ["These values belong to the calculated collinear order, which may well not be the real one, and another order would have others.", "The anisotropy field is 2K/M, the magnetic hardness is √(K/μ₀M²), and the bound on the energy product is for a coercivity as large as that field.", "None of the insulators with first-row d³ or high-spin d⁵ ions that we set against measurement had a measured anisotropy over 0.3 meV per magnetic atom. Where the calculated one was larger, PBE and r²SCAN have differed by as much as a factor of two or three.", "The anisotropy is for 0 K, and includes the dipolar energy. We haven't tested the orbital moments against measurements.", "An element's sites are numbered as they come in the structure.", "The remaining notes are on the crystal's structure and ground state.", "In our tests on five chlorides and bromides, the gap in r²SCAN with a U was up to 1.5 eV too narrow. We have tested no fluoride, whose gap may be several eV too narrow.", "r²SCAN+U can choose the wrong magnetic order, or give one to a crystal that really has none."], "caution": "Some of these results are doubtful; see the notes after them.", "structure": {"cell": {"a": 6.293, "c": 9.332}, "sites": [["Cs", "4d", 0, 0.5, 0.25], ["K", "2a", 0, 0, 0], ["Mn", "2b", 0, 0, 0.5], ["F", "4e", 0, 0, 0.2743], ["F", "8h", 0.2893, 0.2893, 0]], "relaxed_in": "r²SCAN+U (U = 1.7 eV on Mn)", "starting_structure": "a calculated one from the Materials Project"}, "values": {"anisotropy_constant_MJ_per_m3": 0.63, "anisotropy_energy_meV_per_magnetic_atom": 0.73, "easy_axis": "c", "direction_is_clear_of_the_known_error": null, "anisotropy_field_T": 6.3, "magnetic_hardness_parameter": 3.52, "bound_on_the_energy_product_kJ_per_m3": 13, "spin_magnetisation_T": 0.25, "orbital_moments_μB": {"spins along c": {"Mn": -0.026}, "spins along a": {"Mn": -0.004}}}, "ground_state": {"method": "r²SCAN+U", "program": "dft", "energy_above_hull_meV_per_atom": 0, "magnetic_order": "ferromagnetic", "kind_of_order_is_decided_in_this_method": false}, "notes_on_the_results": {"notes": ["These values may be far off, even in sign, since it is an insulator whose Mn has 4 of one spin's d orbitals, and none of the other's, over 80% full.", "Spin–orbit coupling is added to the collinear state by second variation. In r²SCAN the spin moments within atomic spheres are Mn 3.27, F1 0.07 μB. This calculation leaves out the U, so its moments and gap differ from the ground state's. Without spin–orbit coupling, and on a rough k-mesh, the gap is about 1.3 eV.", "The easy axis comes out as c. Spins at right angles to it, along a, cost 0.73 meV per magnetic atom more, so K = 0.63 MJ/m³.", "In meV per magnetic atom, the energy along a less that along c is made of +0.72 from spin–orbit coupling in second variation and +0.00 from the dipolar fields between the atoms (without a sample's shape). Half the change in each element's spin–orbit energy is Cs +0.00, K +0.00, Mn +0.79, F −0.06. That splits what two elements cause together equally between them, and would add up to the first part if second order were exact.", "Orbital moments are means over a site's atoms, projected on orthogonalised (Löwdin) atomic orbitals, in second variation, and positive where parallel to the atom's spin.", "The dipolar part is summed over the spin density of the run without spin–orbit coupling. It leaves out each atom's field on itself, taking an atom to be all the points that lie nearest to it. With touching spheres as the atoms, it would be +0.02 meV per magnetic atom, in place of +0.00.", "In its projected form, r²SCAN sees the spin density only along the direction that is being tested, so a tilt of the spins away from that direction has no exchange field.", "The finest k-mesh has 600 points, with a smearing of 0.05 eV. The directions are compared by their free energies at that smearing. The PAW data and the cutoff, of 627 eV, are the defaults of the DFT code.", "The remaining notes are on the crystal's structure and ground state.", "The magnetic order is undecided, since the lowest states are too close to rank with confidence."]}, "run_times": {"this_property": ["r²SCAN single point (10 atoms, 75 k-points, spin-polarised): 9 s on 4 vCPUs (Intel Xeon).", "NumPy and SciPy, dipolar sum over the spin density: 7 s on 4 vCPUs (Intel Xeon).", "r²SCAN single point with force-theorem magnetic anisotropy, continued from the converged state (10 atoms, 75 k-points, 600-point k-mesh for the non-self-consistent bands, spin-polarised): 68 s on 4 vCPUs (Intel Xeon).", "Together these used 5.6 vCPU-minutes."]}}